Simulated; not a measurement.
{"formula": "RuIn3", "space_group": "P4_2/mnm", "property": "the elastic constants, and the bulk, shear and Young's moduli, in a hybrid", "method": {"name": "small strains in a hybrid, starting from the crystal as relaxed in HSEsol", "program": "dft", "run_in": "HSEsol", "as_run": ["The DFT code strained the relaxed crystal in HSEsol. Its stresses are corrected for a coarse k-mesh by runs of r²SCAN."], "in_general": "The crystal is strained slightly along each independent direction, in the hybrid that relaxed it and its own magnetic order. Each cell's atoms are relaxed on a coarse k-mesh, and r²SCAN's change of stress on a fine one corrects for that, except in a magnetic or correlated insulator, or where a strain nearly closes r²SCAN's gap. The moduli are Hill's means at 0 K. The DFT code relaxes the crystal and each strained cell's atoms, and gives the stresses. Our own scripts combine them and fit the constants.", "caveats": ["Those differ slightly, which adds to the error of any difference between the runs, and can by itself fail a check."]}, "notes": ["The DFT code strained the relaxed crystal in HSEsol. Its stresses are corrected for a coarse k-mesh by runs of r²SCAN."], "values": {"bulk_modulus_in_GPa": 106, "shear_modulus_in_GPa": 61, "Young's_modulus_in_GPa": 154}, "structure": {"cell": {"a": 6.943, "c": 7.191}, "sites": [["Ru", "4f", 0.1549, 0.1549, 0], ["In", "4c", 0, 0.5, 0], ["In", "8j", 0.3447, 0.3447, 0.263]], "relaxed_in": "HSEsol", "starting_structure": "a calculated one from the Materials Project"}, "notes_on_the_results": {"notes": ["Elastic constants in GPa (atoms relaxed under strains of about 1%, x along a and y in the plane of a and b): C₁₁ = 188, C₁₂ = 68.2, C₁₃ = 78.3, C₃₃ = 134, C₄₄ = 77.0, C₆₆ = 71.2.", "A polycrystal, by Hill's mean: bulk modulus 106 GPa, shear modulus 61.2 GPa, Young's modulus 154 GPa, Poisson's ratio 0.26.", "Held at HSEsol's lattice and not its own, and with its atoms relaxed, r²SCAN gives a bulk modulus of 113 GPa and a shear modulus of 58.8 GPa."]}, "run_times": {"this_calculation": ["r²SCAN relaxation in a fixed cell for the elastic constants, 5 runs (16 atoms, 648 k-points, 4 steps): 89 s to 4.6 min each on 16 vCPUs, summing to 13 min.", "HSEsol relaxation in a fixed cell for the elastic constants, 4 runs (16 atoms, 8 k-points, 4 steps): 2.0 to 6.0 min each on 16 vCPUs (Intel Xeon), summing to 13 min.", "r²SCAN single point for the elastic constants, 4 runs (16 atoms, 8 k-points): 6 to 7 s each on 4 vCPUs (AMD EPYC), summing to 26 s.", "r²SCAN single point for the elastic constants, 4 runs (16 atoms, 648 k-points): 45 to 68 s each on 16 vCPUs (Intel Xeon), summing to 3.9 min.", "Together these used 8.0 vCPU-hours."]}}